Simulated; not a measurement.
{"formula": "Ti2V2C3", "space_group": "C2/m", "property": "electric field gradients and quadrupole couplings", "method": {"name": "r²SCAN", "program": "dft", "known_error": "In our tests on 74 crystals, 83 quadrupole couplings of various elements lay typically 10% from the measured ones, and within 25% four times in five, though small ones can be far off."}, "notes": ["The gradients are for atoms at rest. Vzz is the tensor's principal value of largest size. A coupling is the size of eQVzz/h, for the isotope's tabulated quadrupole moment Q (Stone, IAEA, INDC(NDS)-0833, 2021). A site's number counts its element's sites in the structure's order."], "caution": "Some of these results are doubtful; see the notes after them.", "values": {"sites": {"Ti": {"Vzz_1e21_V_per_m2": 3.8, "asymmetry": 0.9, "isotope": "49Ti", "quadrupole_coupling_size_MHz": 22.7, "highest_NQR_line_MHz": 4.44}, "V": {"Vzz_1e21_V_per_m2": -5.78, "asymmetry": 0.49, "Vzz_axis": "towards a neighbouring C", "isotope": "51V", "quadrupole_coupling_size_MHz": 7.27, "highest_NQR_line_MHz": 1.52}, "C1": {"Vzz_1e21_V_per_m2": 1.16, "asymmetry": 0.88}, "C2": {"Vzz_1e21_V_per_m2": 0.81, "asymmetry": 0.08}}}, "structure": {"cell": {"a": 10.795, "b": 3.04, "c": 5.107, "beta": 115.81}, "sites": [["Ti", "4i", 0.372, 0, 0.7075], ["V", "4i", 0.135, 0, 0.8261], ["C", "2a", 0, 0, 0], ["C", "4i", 0.2672, 0, 0.2547]], "relaxed_in": "r²SCAN", "starting_structure": "a calculated one from the Alexandria database"}, "ground_state": {"method": "r²SCAN", "program": "dft", "energy_above_hull_meV_per_atom": 89, "magnetic_order": "none"}, "notes_on_the_results": {"notes": ["By Löwdin's projections, V's d orbitals hold 3.83 electrons, and dxy + dx²−y² − (dxz + dyz)/2 − dz² is −0.08, with z along the axis of Vzz. These counts move charge from anions to cations, so they compare only between sites with like neighbours, and to about 0.03 electron. A positive imbalance makes Vzz more positive, but uneven p orbitals, which aren't counted, often outweigh it.", "At Ti, C1 and C2, a coarser mesh of k-points may change the gradient by up to a quarter, or by 0.04 × 10²¹ V/m² where it is small.", "Where the asymmetry is near 1, Vzz's sign and axis say little.", "The remaining notes are on the crystal's structure and ground state.", "The crystal lies 89 meV per atom above another structure of this formula, one from Alexandria in space group C2/m too but with its atoms arranged differently."]}, "run_times": {"this_property": ["r²SCAN single point with electric field gradients, 2 runs (7 atoms): 15 s (3,000 k-points) and 21 s (5,184 k-points) on 16 vCPUs (AMD EPYC).", "r²SCAN single point (7 atoms, 1,296 k-points): 11 s on 16 vCPUs (AMD EPYC).", "Together these used 13 vCPU-minutes."]}}